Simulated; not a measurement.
{"formula": "BiF3", "space_group": "Pnma", "property": "lattice thermal conductivity", "of": {"temperature_K": 300}, "method": {"name": "the phonons' Boltzmann equation with three-phonon, four-phonon and isotope scattering, and wave-like tunnelling between branches, on forces from r²SCAN", "program": "The DFT code, phono3py 4.13 and FourPhonon 1.3, with our own scripts for the force constants", "known_error": "In our test of r²SCAN near 300 K on 7 crystals with such strongly damped phonons, it was typically a factor of 1.4 from the measured value, and mostly too low."}, "notes": ["The conductivity is a mean over directions, for the perfect lattice as it is at 0 K, whether or not that survives to this temperature.", "The force constants were fitted to the forces in 86 randomly displaced supercells, with Born charges found by perturbation theory with r²SCAN.", "The strongest bonds set the cubic forces' share, which says little of a loosely held atom.", "The carriers' medians are weighted by the heat that each mode carries, and that of the free path needn't be the product of the other two. These medians follow whichever modes still carry the heat, so more scattering can raise them.", "Branches are counted from the lowest at each wavevector.", "The phonons' mesh has 441 wavevectors, and a listed mode's share of the heat is that of all its equivalent wavevectors together. The modes nearest Γ also stand for the longer waves that the mesh misses, so their shares, and those of the lowest frequencies, depend on the mesh.", "Tunnelling between branches is in the conductivity, and is left out of the shares of the heat and of the medians.", "Wavevectors q are in the reciprocal axes of the conventional cell.", "The vibrations are calculated without spin–orbit coupling, which can shift them with such heavy atoms.", "The remaining notes are on the crystal's structure and ground state.", "A crystal with this formula and space group has been made, but this one began from another, predicted structure, and needn't have the same arrangement of atoms.", "Without spin–orbit coupling, the gap in r²SCAN of a compound of Pb, Bi or Po can be far wider than the real one, as it is in PbTe and Bi₂Te₃.", "With spin–orbit coupling a gap in r²SCAN is usually too narrow, so it needn't be nearer the real one than the gap without."], "caution": "Some of these results are doubtful; see the notes after them.", "structure": {"cell": {"a": 6.552, "b": 7.051, "c": 4.814}, "sites": [["Bi", "4c", 0.1369, 0.25, 0.0356], ["F", "4c", 0.4634, 0.25, 0.8759], ["F", "8d", 0.164, 0.5594, 0.8593]], "relaxed_in": "r²SCAN", "starting_structure": "a guess, made by putting other elements into a known structure and scaling its cell"}, "values": {"conductivity_W_per_m_K": 1.8, "conductivity_by_axis_W_per_m_K": {"a": 2.2, "b": 1.9, "c": 1.4}, "isotopically_pure_conductivity_W_per_m_K": 1.8, "conductivity_in_100_nm_grains_W_per_m_K": 1.7, "conductivity_by_axis_within_one_100_nm_grain_W_per_m_K": {"a": 2.0, "b": 1.8, "c": 1.3}, "frequency_below_which_heat_is_carried_in_100_nm_grains_cm-1": {"50%": 52, "90%": 218}, "percent_of_heat_by_the_lowest_three_branches_in_100_nm_grains": 55, "lattice_thermal_diffusivity_mm2_per_s": 0.67, "isochoric_heat_capacity_MJ_per_m3_K": 2.71, "heat_carriers": {"median_free_path_nm": 5.4, "median_speed_km_per_s": 2.0, "median_lifetime_ps": 2.5, "percent_of_heat_capacity_that_carries_half_the_heat": 1.7}, "frequency_below_which_heat_is_carried_cm-1": {"50%": 46, "90%": 199}, "percent_of_heat_by_frequency_cm-1": {"0 to 50": 54, "50 to 100": 25, "100 to 150": 7, "150 to 200": 5, "200 to 250": 4, "250 to 300": 3, "over 300": 3}, "percent_of_heat_by_branch": {"1": 26, "2": 20, "3": 15, "4": 5, "5": 4, "6": 4, "7 to 48": 26}, "modes_that_carry_the_most_heat": [{"branch": 3, "at": "q = (1/7, 0, 0)", "equivalent_wavevectors": 2, "frequency_cm-1": 30, "speed_km_per_s": 4.0, "lifetime_ps": 12, "percent_of_heat": 2.4}, {"branch": 1, "at": "q = (1/7, 1/7, 1/9)", "equivalent_wavevectors": 8, "frequency_cm-1": 20, "speed_km_per_s": 2.1, "lifetime_ps": 14, "percent_of_heat": 2.3}, {"branch": 2, "at": "q = (1/7, 0, 0)", "equivalent_wavevectors": 2, "frequency_cm-1": 21, "speed_km_per_s": 2.8, "lifetime_ps": 20, "percent_of_heat": 2.0}, {"branch": 3, "at": "q = (0, 0, 1/9)", "equivalent_wavevectors": 2, "frequency_cm-1": 22, "speed_km_per_s": 2.7, "lifetime_ps": 20, "percent_of_heat": 2.0}, {"branch": 1, "at": "q = (1/7, 0, 0)", "equivalent_wavevectors": 2, "frequency_cm-1": 15, "speed_km_per_s": 2.1, "lifetime_ps": 35, "percent_of_heat": 1.9}, {"branch": 1, "at": "q = (1/7, 0, 1/9)", "equivalent_wavevectors": 4, "frequency_cm-1": 14, "speed_km_per_s": 1.8, "lifetime_ps": 24, "percent_of_heat": 1.7}, {"branch": 2, "at": "q = (0, 1/7, 0)", "equivalent_wavevectors": 2, "frequency_cm-1": 14, "speed_km_per_s": 2.1, "lifetime_ps": 33, "percent_of_heat": 1.6}, {"branch": 2, "at": "q = (1/7, 1/7, 1/9)", "equivalent_wavevectors": 8, "frequency_cm-1": 30, "speed_km_per_s": 2.3, "lifetime_ps": 8.0, "percent_of_heat": 1.6}], "heat_capacity_weighted_anharmonic_linewidth_percent_of_frequency": 7.9, "cubic_forces_at_classical_thermal_displacements_percent_of_harmonic": 18, "four_phonon_percent_of_heat_carrying_phonons_scattering": 13, "tunnelling_percent_of_conductivity": 32}, "ground_state": {"method": "r²SCAN", "program": "dft", "energy_above_hull_meV_per_atom": 0, "magnetic_order": "none"}, "notes_on_the_results": {"notes": ["The conductivity would be 10% higher without four-phonon scattering, and unchanged in the relaxation-time approximation.", "Our own correction for the longest sound waves, which phono3py's mesh samples poorly, gives 8% of the conductivity.", "The grains' walls are taken to scatter every phonon. The conductivity in grains includes 0.58 W/(m K) of tunnelling, which was calculated again with the walls' scattering added to the modes' widths. The values by axis within one grain include tunnelling.", "Tunnelling isn't calculated again for the mean values without four-phonon scattering and with one isotope of each element, but is held at 0.58 W/(m K).", "By the fitted force constants, the lowest optical mode at Γ is 48 cm⁻¹, moving the atoms mostly along a, with 98% of its kinetic energy on Bi; and the lowest mode of the waves that double the cell, at q = (1/2, 0, 1/2), is 39 cm⁻¹, with 90% of its kinetic energy on Bi. Under 40 cm⁻¹ the fit can be off by tens of cm⁻¹, and can hide a weak instability. A mode can be low because its atoms are heavy, so these shares needn't show which atom is held most loosely.", "At 300 K its phonons are strongly damped. Heat then also shifts their frequencies, which is left out, and can change the value by a third or more.", "A separate calculation of its harmonic spectrum, by frozen waves, found no imaginary mode at its own wavevectors.", "The remaining notes are on the crystal's structure and ground state.", "The crystal's relaxation began in space group Pna2_1 with 16 atoms in the primitive cell, and ended within 0.03 Å of the higher symmetry of space group Pnma."]}, "run_times": {"this_property": ["Drawing of randomly displaced supercells: 2 s on 4 vCPUs (AMD EPYC).", "r²SCAN single point, 28 runs: from 16 s (48 atoms, 4 k-points) to 37 s (64 atoms, 4 k-points) on 4 vCPUs (Intel Xeon), summing to 13 min.", "r²SCAN single point, 62 runs: from 6 s (80 atoms, 4 k-points) to 37 s (80 atoms, 2×2×2 k-mesh) on 16 vCPUs, summing to 16 min.", "r²SCAN DFPT permittivity and Born charges with their ground state (16 atoms, 48 k-points, further k-points of its own for the field's response): 11 s on 16 vCPUs (Intel Xeon).", "phono3py and FourPhonon, phonon Boltzmann transport with three-phonon scattering and randomly sampled four-phonon processes, after a fit of force constants to given forces (16 atoms, 441 three-phonon q-points): 3.6 min on 16 vCPUs (Intel Xeon).", "Together these used 6.1 vCPU-hours."]}}